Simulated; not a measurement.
{"material": "A free film of monoclinic (P2₁/c) ZrO2 with (100) faces, 6 layers of cations thick, at its crystal's own lattice, with 2 × (O replaced by NH) on each face of the cell", "series": ["A free film of monoclinic (P2₁/c) ZrO2 with (100) faces, 6 layers of cations thick, at its crystal's own lattice, with both faces ended alike. What changes is the ending.", "A free film of ZrO2 with faces that come from the fluorite cube's {100}, 6 layers of cations thick, at its crystal's own lattice, with 2 × (O replaced by NH) on each face of the cell. What changes is the phase and its face.", "A free film of a compound in the phase monoclinic (P2₁/c) with (100) faces, 6 layers of cations thick, at its crystal's own lattice, with 2 × (O replaced by NH) on each face of the cell. What changes is the compound.", "A free film of monoclinic (P2₁/c) ZrO2 with (100) faces, 6 layers of cations thick, at its crystal's own lattice, with n × (O replaced by NH) on each face of the cell. What changes is the number n."], "method": "Plane-wave PAW DFT in VASP 6.6.1, with static nuclei and a 600 eV cutoff, on a neutral periodic film of Zr12O20N4H4 with 14 Å of vacuum and a dipole correction. It was cut from the crystal's r²SCAN+rVV10 structure (indexed on a cell of 5.130, 5.234 and 5.291 Å at 90.0°, 99.1° and 90.0°), with a face of 5.234 × 5.291 Å at 90.0°. Energies are on a 2×2 k-mesh that is shifted off Γ. Levels are on a 2×2 one with Γ, which can miss a band's edge, and so are HSE06's energies, as differences from r²SCAN+rVV10's. One-shot HSE06 is HSE06's energy and levels on r²SCAN+rVV10's orbitals, without self-consistency. There is no vibrational energy, substrate or electrode. The learned potential PET-MAD, with an electrostatic term of ours, relaxed 519 arrangements of a face on 1 cut of the crystal, with the inside held, and then 48 whole films. It also relaxed 1 start made from the forms that like films take at another thickness or strain, in a smaller cell or in a like compound. With steps from PET-MAD, r²SCAN+rVV10 relaxed 3 structures, and this is the lowest that keeps the phase. The others ended +0.03 and +0.07 eV from it. No larger cell was searched, and no other phase unless this film or a like one fell into it. Every atom was free, with no symmetry. The other functionals' values are single points on that structure and on its crystal's. By our own marks, a film keeps its phase if at most a twentieth of its middle layers' bonds break, as few are new, and as vectors they lie within 0.42 Å of the crystal's on average. A bond that moves by over 1.2 Å counts as broken.", "known_errors": ["We have no measured energy for this sort of ending.", "The crystals' ionisation energies in HSE06, one-shot or self-consistent, against 9 from photoemission on oxides and GaN: 7% off on average (our mark is 10%), and 3 are too large in size; the changes between them are 71% off (mark 50%), and 24 of 27 go the right way. This missed our marks.", "A search with twice the effort, from another seed, found a lower form, by over 0.02 J/m², in 3 of 34 films with an ending or moved ions that keep their phase. The largest gain was 0.09 J/m², or 8% of their mean surface energy.", "The records give the forms so found, but a film with no such start may have missed as much.", "With hydrogen on the faces, the levels depend on which of several nearly tied arrangements is lowest. In 33 of our first 94 watered films with several forms, those within 0.1 eV of each other differed by over 0.5 eV in the vacuum's step, and by up to 1.9 eV, or 30% of an ionisation energy.", "In PBEsol, Quantum ESPRESSO's energies for each area differ from VASP's by 1.1% on average, in 82 of our bare films.", "On average over the 319 of our bare ZrO2 films that had both, one-shot HSE06 differs from self-consistent HSE06 by 0.2% in the energy for each area, +0.05 eV (+0.6%) in the ionisation energy and +0.12 eV (+2.4%) in the gap."], "thickness_at_the_crystal's_density_nm": 1.52, "r²SCAN+rVV10_phase": "Of the 40 bonds that its middle has as cut, it has broken 0, and it has made 0 new. As vectors they lie 0.04 Å from the crystal's. The coordination there is 6.7. So it keeps its phase.", "energies": {"about": "The film's energy over that of its crystal and the gases, for the area of its two faces, so it's their mean. The cell takes up 4 NH3 and gives off 4 H2O, as free molecules at 0 K.", "surface_energy_J_per_m2": {"r²SCAN+rVV10": 2.977, "r²SCAN": 2.796, "PBEsol": 2.506, "LDA": 2.707, "one-shot HSE06": 2.578, "HSE06": 2.578, "spread_as_percent_of_the_main_value": 16}, "the_compound's_usual_phase": "monoclinic (P2₁/c)", "the_film's_energy_over_that_phase's_crystal_and_the_gases_meV_per_cation": {"r²SCAN+rVV10": 857.5, "r²SCAN": 805.5, "PBEsol": 722.0, "LDA": 779.7, "one-shot HSE06": 742.8, "HSE06": 742.7}, "coverage": "7.22 × (O replaced by NH) per nm²", "energy_of_the_change_from_the_bare_film_eV": {"for": "each (O replaced by NH)", "r²SCAN+rVV10": 0.886, "r²SCAN": 0.921, "PBEsol": 0.786, "LDA": 0.768, "one-shot HSE06": 0.823, "HSE06": 0.824, "methods_agree_on_the_sign": "yes"}}, "r²SCAN+rVV10_stress": {"about": "The film's stress beyond its crystal's, as the mean of its two faces. It's positive where a face would shrink, and x is along the cell's first axis.", "surface_stress_N_per_m": {"xx": -0.79, "yy": -1.4, "xy": -0.76}}, "levels_eV": {"the_top's_vacuum_over_the_bottom's": {"r²SCAN+rVV10": 0.0, "r²SCAN": 0.0, "PBEsol": 0.0, "LDA": 0.0, "HSE06": 0.0}, "about_the_edges": "Against the vacuum beside each face. The film's own edges are its last filled and first empty levels, wherever in the film they lie. The crystal's edges are those of the bulk, placed by the mean potential at the middle layers' cations, so they leave out surface states and confinement.", "the_film's_own_edges": {"r²SCAN+rVV10": {"top": {"ionisation_energy": 5.76, "electron_affinity": 1.96}, "bottom": {"ionisation_energy": 5.76, "electron_affinity": 1.96}, "gap": 3.8}, "one-shot HSE06": {"top": {"ionisation_energy": 6.4, "electron_affinity": 1.57}, "bottom": {"ionisation_energy": 6.4, "electron_affinity": 1.57}, "gap": 4.84}, "HSE06": {"top": {"ionisation_energy": 6.37, "electron_affinity": 1.59}, "bottom": {"ionisation_energy": 6.37, "electron_affinity": 1.59}, "gap": 4.78}}, "the_crystal's_edges": {"r²SCAN+rVV10": {"top": {"ionisation_energy": 6.16, "electron_affinity": 2.01}, "bottom": {"ionisation_energy": 6.16, "electron_affinity": 2.01}, "gap": 4.14}, "one-shot HSE06": {"top": {"ionisation_energy": 6.89, "electron_affinity": 1.58}, "bottom": {"ionisation_energy": 6.89, "electron_affinity": 1.57}, "gap": 5.32}, "HSE06": {"top": {"ionisation_energy": 6.82, "electron_affinity": 1.6}, "bottom": {"ionisation_energy": 6.82, "electron_affinity": 1.6}, "gap": 5.22}}, "change_in_the_crystal's_ionisation_energy_from_the_bare_film_as_the_faces'_mean": {"r²SCAN+rVV10": -1.62, "one-shot HSE06": -1.62, "HSE06": -1.7, "methods_agree_on_the_sign": "yes"}}, "r²SCAN+rVV10_structure": {"about": "Coordinations are Hoppe's effective ones, with their weighted bond lengths. An anion's charge is Bader's, with its hydrogens'. A face's anions are those down to 1.2 Å under its outer layer of cations.", "space_group_within_0.05_A": "P-1", "its_cut_leaves_two_like_faces": true, "the_crystal": {"coordination": 6.7, "bond_A": 2.143, "bader_charge_e": 2.67, "anions": ["4 O on 3 cations at 2.10 Å, -1.31 e", "4 O on 4 cations at 2.21 Å, -1.36 e"]}, "layers_of_cations_from_the_top": {"coordination": [5.7, 6.6, 6.7, 6.7, 6.6, 5.7], "bond_A": [2.127, 2.149, 2.145, 2.145, 2.15, 2.127], "bader_charge_e": [2.52, 2.62, 2.67, 2.67, 2.62, 2.52]}, "spacings_between_them_A": [2.133, 2.792, 2.256, 2.792, 2.133], "their_changes_from_the_crystal's_percent": [-5.8, -0.3, -0.3, -0.3, -5.7], "each_face's_anions_and_any_foreign_ones_inside": {"top": ["1 NH2 on 2 cations at 2.28 Å, -0.62 e", "1 O on 2 cations at 2.01 Å, -1.28 e", "2 O on 4 cations at 2.23 Å, -1.39 e"], "bottom": ["1 NH2 on 2 cations at 2.28 Å, -0.62 e", "1 O on 2 cations at 2.01 Å, -1.28 e", "2 O on 4 cations at 2.23 Å, -1.39 e"], "inside": ["2 N on 4 cations at 2.13 Å, -1.66 e"]}, "cell_A": [[5.234, 0.0, 0.0], [0.0, 5.291, 0.0], [0.0, 0.0, 30.4]], "fractional_positions": {"H": "0.6723 0.6456 0.7698; 0.8334 0.3777 0.7693; 0.1668 0.9339 0.2305; 0.3278 0.6659 0.2302", "N": "0.7518 0.5123 0.7501; 0.7602 0.5001 0.6585; 0.2382 0.8118 0.3414; 0.2478 0.7995 0.2498", "O": "0.7581 0.0125 0.7370; 0.2542 0.5140 0.6805; 0.2517 0.0133 0.6772; 0.7407 0.0003 0.6534; 0.1485 0.9002 0.5964; 0.3462 0.4035 0.5963; 0.8478 0.2614 0.5699; 0.6489 0.7600 0.5698; 0.2583 0.1671 0.5089; 0.2400 0.6673 0.5088; 0.7581 0.6443 0.4911; 0.7398 0.1445 0.4910; 0.3492 0.5517 0.4301; 0.1505 0.0504 0.4300; 0.6521 0.9082 0.4036; 0.8496 0.4115 0.4035; 0.2576 0.3115 0.3464; 0.7468 0.2987 0.3227; 0.7443 0.7979 0.3194; 0.2406 0.2994 0.2629", "Zr": "0.5604 0.2540 0.6992; 0.9446 0.7601 0.6989; 0.4600 0.7433 0.6290; 0.0408 0.2542 0.6288; 0.9582 0.9123 0.5374; 0.5414 0.4124 0.5367; 0.4566 0.8992 0.4632; 0.0398 0.3993 0.4625; 0.9574 0.0576 0.3710; 0.5381 0.5685 0.3710; 0.0538 0.5518 0.3010; 0.4382 0.0579 0.3007"}}, "run_times": ["a crystal's r²SCAN+rVV10 relaxation in VASP, with steps from PET-MAD (12 atoms): 274 s on 16 vCPUs (AMD EPYC).", "a search of the faces with the learned potential PET-MAD, 5 runs (36 to 40 atoms): 123 to 289 s each on 16 vCPUs (AMD EPYC, Intel Xeon).", "a film's r²SCAN+rVV10 relaxation in VASP, with steps from PET-MAD, 5 runs (36 to 40 atoms): 450 to 1,826 s each on 16 vCPUs (AMD EPYC, Intel Xeon).", "relaxations with the learned potential PET-MAD, 3 runs (36 to 40 atoms): 18 to 26 s each on 8 vCPUs (AMD EPYC, Intel Xeon).", "a film's single points in VASP, in r²SCAN+rVV10, r²SCAN, PBEsol and the LDA, with Bader's charges by critic2, 2 runs (36 to 40 atoms): 609 to 874 s each on 16 vCPUs (AMD EPYC).", "a film's one-shot HSE06 single point in VASP, after one in r²SCAN+rVV10, 2 runs (36 to 40 atoms): 385 to 437 s each on 16 vCPUs (AMD EPYC, Intel Xeon).", "a film's HSE06 single point in VASP, after one in r²SCAN+rVV10, 2 runs (36 to 40 atoms): 2,734 to 2,737 s each on 32 vCPUs (AMD EPYC).", "a crystal's single points in VASP, in r²SCAN+rVV10, r²SCAN, PBEsol and the LDA, with Bader's charges by critic2 (12 atoms): 187 s on 8 vCPUs (AMD EPYC).", "a crystal's one-shot HSE06 single point in VASP, after one in r²SCAN+rVV10, 2 runs (12 atoms): 177 to 197 s each on 8 vCPUs (AMD EPYC).", "a crystal's HSE06 single point in VASP, after one in r²SCAN+rVV10 (12 atoms): 854 s on 16 vCPUs (AMD EPYC).", "a crystal's single points in VASP, in r²SCAN+rVV10, r²SCAN, PBEsol and the LDA, with Bader's charges by critic2 (12 atoms): 179 s on 16 vCPUs (AMD EPYC).", "a crystal's HSE06 single point in VASP, after one in r²SCAN+rVV10 (12 atoms): 1,148 s on 32 vCPUs (AMD EPYC).", "a molecule's r²SCAN+rVV10 relaxation in VASP, and its single points in the other functionals, 2 runs (3 to 4 atoms): 344 to 457 s each on 16 vCPUs (AMD EPYC, Intel Xeon)."]}